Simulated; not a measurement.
{"formula": "SrO", "space_group": "Fm-3m", "property": "an error bar on a formation energy", "method": {"name": "BEEF-vdW's ensemble, starting from the crystal as relaxed in r²SCAN", "program": "VASP 6.6.1", "settings": {"compare": "elements"}, "run_in": "BEEF-vdW", "as_run": ["Energies in BEEF-vdW, by VASP. Each spread is one standard deviation over its ensemble of functionals, with the structures and densities held.", "The crystal was relaxed again in BEEF-vdW, and its volume grew by 3.5%."], "by_quantity": ["formation energy: BEEF-vdW, with its ensemble's spread"], "in_general": "The crystal, its elements and competing phases are relaxed in BEEF-vdW, a trained functional with an ensemble of variants (Wellendorff et al., 2012). Of our 124 nonmagnetic compounds, 65% had a measured enthalpy within one spread. BEEF-vdW's formation enthalpies were 0.18 eV per atom too shallow for insulators, 0.12 for carbides, nitrides and borides, and about right for intermetallics. The spread misses errors that all variants share, as in NiO. VASP gives the energies, their parts, forces and stresses, and ASE makes the ensemble's members from the parts. Our own scripts step the structures to their minima, take differences between phases, and work out the members' spread and shares."}, "notes": ["Energies in BEEF-vdW, by VASP. Each spread is one standard deviation over its ensemble of functionals, with the structures and densities held.", "It wasn't set against any competing phase."], "structure": {"cell": {"a": 5.16}, "sites": [["Sr", "4a", 0, 0, 0], ["O", "4b", 0.5, 0.5, 0.5]], "relaxed_in": "r²SCAN", "starting_structure": "a measured one from the Crystallography Open Database"}, "values": {"formation_energy_in_BEEF-vdW_in_eV_per_atom": -2.827, "spread_of_the_formation_energy_over_BEEF-vdW's_ensemble_in_eV_per_atom": 0.368}, "notes_on_the_results": {"notes": ["The crystal was relaxed again in BEEF-vdW, and its volume grew by 3.5%.", "Formation energy: −2.827 eV per atom, with a spread of 0.368, from fcc Sr (space group Fm-3m) and O₂ molecules."], "on_the_method": {"uncertainty_of_the_calculation": {"formation energy": "0.37 eV per atom"}}}, "run_times": {"this_calculation": ["VASP, BEEF-vdW single point, 2 runs (2 atoms): 11 s (5×5×5 k-mesh, light settings) and 17 s (8×8×8 k-mesh) on 16 vCPUs (AMD EPYC).", "The learned potential PET-OMat, finite-difference Hessian to precondition DFT's relaxation (2 atoms): 11 s on 4 vCPUs (AMD EPYC).", "VASP, BEEF-vdW relaxation (2 atoms, 5×5×5 k-mesh, 3 steps): 23 s on 16 vCPUs (AMD EPYC).", "VASP, BEEF-vdW single point with its error ensemble, 3 runs: from 16 s (1 atom, 2,000 k-points) to 4.4 min (2 atoms, 1 k-point, spin-polarised) on 16 vCPUs (AMD EPYC), summing to 5.0 min.", "Together these used 94 vCPU-minutes."]}}